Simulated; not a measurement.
{"formula": "YPd2Ge2", "space_group": "I4/mmm", "property": "dilute substitutional solute", "of": {"solute": "Ti"}, "method": {"name": "r²SCAN supercell, relaxed in a fixed cell and corrected for its strain", "program": "dft", "known_error": "In pure non-magnetic metals, plain r²SCAN missed 22 measured heats of solution by 0.13 eV on average and up to 0.5, 32 changes of volume by 0.6 Å³ and up to 3.8, with transition metals' the worst, and 18 bindings with a vacancy by 0.07 eV and up to 0.2, and all three heats at saturation were 0.3 to 0.7 eV too high; no compound was checked."}, "notes": ["One atom of Ti took the place of one of Pd or Y or Ge in a supercell of 50 atoms that repeats every 9.5 Å, and the atoms were relaxed in the fixed cell. Each of three unlike sites was calculated."], "caution": "The crystal's structure or ground state is in some doubt; see the notes after the results.", "structure": {"cell": {"a": 4.233, "c": 10.152}, "sites": [["Y", "2a", 0, 0, 0], ["Pd", "4d", 0, 0.5, 0.25], ["Ge", "4e", 0, 0, 0.3806]], "relaxed_in": "r²SCAN", "starting_structure": "a calculated one from the Open Quantum Materials Database"}, "values": {"replaces": "Pd", "heat_of_solution_from_its_element_eV": -0.72, "chemical_potential_of_the_replaced_atom_for_that_heat_from_its_element_eV": -0.97, "heat_of_solution_at_saturation_eV": 0.58, "change_of_volume_Å3_per_solute_atom": 2.9}, "ground_state": {"method": "r²SCAN", "program": "dft", "energy_above_hull_meV_per_atom": 0, "magnetic_order": "none"}, "notes_on_the_results": {"notes": ["Its heat of solution on Pd is −0.72 eV, counted from ω-Ti (space group P6/mmm, lower in r²SCAN than its usual form), so dissolving it gives off heat. That is for the growth of the host that favours the solute most, with a chemical potential, counted from the element at 0 K, of −0.97 eV for Pd, in equilibrium with solid Y₅Pd₄Ge₆ (structure by analogy) and solid Y₂PdGe₆ (structure by analogy). The heat would be 0.11 eV on Y and 0.97 eV on Ge, in the growth that favours each. So those differences needn't be site preferences. The Ti prefers the site of Pd to that of Y by 1.13 eV where the host is grown poorest in Pd, the site of Pd to that of Y by 0.69 eV where it is poorest in Y, and the site of Pd to that of Y by 0.88 eV where it is poorest in Ge. At saturation the heat on Pd is 0.58 eV, with chemical potentials, counted from the elements at 0 K, of −1.24 eV for Ti and −0.91 eV for Pd, in equilibrium with solid Y₃Pd₄Ge₄ (structure by analogy), solid Ti₅Ge₄ from the Materials Project and solid Y₅Pd₄Ge₆ (structure by analogy). That heat depends on how stable solid Y₃Pd₄Ge₄ and solid Y₅Pd₄Ge₆ really are, for which only a predicted structure was used. The higher the heat at saturation, the less dissolves.", "With the Ti on Pd, relaxing moves the nearest atoms: 4 Ge by 0.04 Å outwards on average; 4 Pd by 0.07 Å inwards on average. The Ti stays on the site, and as nearest neighbours has 4 Ge at 2.54 Å and 4 Pd at 2.90 to 2.95 Å. By the cell's stress and the host's bulk modulus, each atom of Ti would swell the crystal by 2.9 Å³, or 16% of a mean atom's volume. The Ti has next to no moment.", "On Y the Ti would change the volume by −6.3 Å³, has a moment of 1.25 μB, and has 10 Ge at 3.19 to 3.89 Å and 8 Pd at 3.29 Å. On Ge it would change the volume by +4.0 Å³, has next to no moment, and has 4 Pd at 2.45 Å and 1 Ge at 2.46 Å.", "No site between the atoms was calculated. Each cell was relaxed again after the Ti had been pushed 0.3 Å off its place, so that no symmetry could hold it. That gained no more than 0.02 eV. A lower form may still have been missed. Zero-point motion and the entropy of vibrations are left out.", "The remaining notes are on the crystal's structure and ground state.", "Learned potentials relaxed some other structures of this formula and put them higher, and DFT didn't calculate them, so one may still be lower."]}, "run_times": {"this_property": ["Choice of a supercell: 3 s on 16 vCPUs (AMD EPYC).", "r²SCAN single point, 9 runs: from 27 s (5 atoms, 1,750 k-points) to 6.7 min (50 atoms, 175 k-points, spin-polarised) on 16 vCPUs (AMD EPYC), summing to 21 min.", "r²SCAN relaxation in a fixed cell, 10 runs (50 atoms, 18 k-points): from 28 s (4 steps) to 2.2 min (spin-polarised, 5 steps) on 16 vCPUs (AMD EPYC), summing to 9.8 min.", "Together these used 8.2 vCPU-hours.", "Its runs, timed or not, include those on the perfect crystal, but not any shared ones behind its elements' energies and its competing phases."]}}